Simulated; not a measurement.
{"formula": "Mg3V2O8", "space_group": "R-3m", "property": "point defect", "of": {"defect": "O vacancy", "site": ["O", "18h", 0.154, 0.846, 0.5824]}, "method": {"name": "r²SCAN supercell at one k-point, searched from several starting structures in PBEsol, corrected for its size, and set against HSE06's band edges", "program": "VASP 6.6.1, with our DFT code for the band edges and the permittivity, our DFT code for the search for higher spins, and pydefect 0.10.1 for the correction", "known_error": "Seven anion vacancies' levels were 0.6 eV from measured ones on average; formation energies were 0.5 eV off for Schottky and Frenkel pairs, nearly all in halides, and a like calculation of neutral oxygen vacancies was 0.8 eV off."}, "notes": ["The remaining notes are on the crystal's structure and ground state.", "In our tests on thirteen oxides of pentavalent V, the gap in r²SCAN was from 13% narrower than the measured one to 30% wider, and more often wider."], "caution": "Some of these results are doubtful; see the notes after them.", "structure": {"cell": {"a": 5.992, "c": 13.728}, "sites": [["Mg", "9d", 0.5, 0, 0.5], ["V", "6c", 0, 0, 0.3759], ["O", "6c", 0, 0, 0.2445], ["O", "18h", 0.154, 0.846, 0.5824]], "relaxed_in": "r²SCAN", "starting_structure": "a calculated one from the Materials Project"}, "values": {"host_band_gap_eV": 4.98, "stable_charges": [2, 1, 0], "further_charges_may_be_stable": true, "transition_levels": [{"charges": "+2/+1", "above_valence_band_eV": 2.45, "below_conduction_band_eV": 2.53}, {"charges": "+1/0", "above_valence_band_eV": 3.74, "below_conduction_band_eV": 1.23}], "formation_energy_with_fermi_level_at_valence_band_top_eV": {"+2": -3.48, "+1": -1.03, "0": 2.71}, "formation_energy_with_fermi_level_in_mid_gap_eV": 1.45, "growth_for_these_energies": {"favours_the_defect": "most", "chemical_potentials_from_elements_at_0_K_eV": {"O": -2.57}, "in_equilibrium_with": ["solid MgO from the Materials Project", "solid MgVO₃ from the Materials Project"]}, "opposite_growth": {"chemical_potentials_from_elements_at_0_K_eV": {"O": -1.1}, "in_equilibrium_with": ["O₂ gas at 1000 K and 1 bar"], "adds_to_formation_energy_eV": 1.47}, "unpaired_electrons": {"+2": 0, "+1": 1, "0": 2}}, "ground_state": {"method": "r²SCAN", "program": "our DFT code", "energy_above_hull_meV_per_atom": 19, "magnetic_order": "none"}, "notes_on_the_results": {"notes": ["Charges from +2 to 0 were calculated, in a supercell of 78 atoms whose images lie 9.8 Å apart. There, at one mean-value k-point, away from Γ, VASP relaxed about 13 defect structures with PBEsol, and then, with r²SCAN, the best at each charge that the defect held. A relaxation stops, often at its first step in the second functional, once it is predicted to gain under 4 meV more in the first or 8 meV in the second, and that gain is counted. One that runs out of steps may have up to 50 meV left. The size correction (after Kumagai and Oba) uses a static permittivity of 8.4 to 9.3 by axis. Of two sites it is on the one that is lowest at a charge of +2, by 1.39 eV in PBEsol. Its other charges were started only there, and on another site its levels may differ.", "Aligned by the mean electrostatic potential, HSE06's valence-band top lies 0.74 eV below r²SCAN's, and its conduction-band bottom 0.54 eV above r²SCAN's, whose gap is 3.69 eV with the supercell's settings. Unless it is said below, a deep level stays put while those edges move, so its depth changes by that edge's shift.", "At a charge of +2, one V atom nearby moves 1.2 Å away from the site, and then has 3 O at 1.67 to 1.75 Å. At a charge of +1, with one unpaired electron and 81% of the atoms' spin on one V, one V atom nearby moves 1.0 Å away from the site, and then has 3 O at 1.71 to 1.82 Å. At a charge of 0, with two unpaired electrons and 87% of the atoms' spin on one V, its nearest V (at first 1.70 Å away) moves about 0.4 Å outwards.", "Where a closed shell's last filled and first empty orbitals lay close in energy and were at least partly localised, our DFT code relaxed it in r²SCAN both without spin and as a triplet. For the charge of 0, where they lay 0.62 eV apart, the triplet was then relaxed in VASP too, and there it lies 0.15 eV lower than the closed shell, and so takes its place. No state with opposed spins and no net moment was sought.", "At a charge of +2 the defect can capture an electron from the conduction-band bottom, which frees 2.53 eV. Its luminescence isn't settled, since the defect has no clear centre, which the size correction needs for a change of charge with the atoms held, so these numbers are only for information. The atoms then move, and give 1.15 eV to phonons, so the emission peaks at 1.38 eV. Of that relaxation, 0.40 eV is the correction for the cell's size, mostly for the ions' polarisation beyond it. The motion and its forces are only those within the cell. By the forces that set off that motion, the phonons' mean energy is 73 meV, and so the Huang–Rhys factor is 16. That makes the band 0.68 eV wide at half its height in the cold, and 0.72 eV at 300 K. The two states' parabolas cross 0.41 eV up, which is the classical barrier to capture without light. Any error in HSE06's gap passes into these energies. Stiff modes rule the phonons' mean energy, so the Huang–Rhys factor is a lower bound. The electron is taken from its band's edge, though by this method it first traps itself in this crystal, by 0.84 eV, which would lower the zero-phonon line by as much. In our tests in GaN, this method's emission peaks were 0.15 to 0.9 eV too low.", "No run was made at a negative charge, since the search stops where PBEsol shows no level of the defect's own for more electrons, so such a state isn't ruled out.", "Where this defect's charge is +2, an atom has left its site, or a carrier lies some way off, so the defect has no clear centre. The size correction's point charge is then put at whichever of several places, among the defect's parts, makes the correction largest. One point charge describes so extended a defect only roughly, so that energy and its levels are less sure.", "O₂ is taken as no richer than at 1000 K and 1 bar, and all else is at 0 K. With the Fermi level less than 1.74 eV above the valence-band top its energy is below zero, so it would form until it had pushed the Fermi level back.", "Each charge's spin was chosen at a k-point that splits degenerate levels, and in PBEsol unless another came close there or a triplet was run as above, so a higher one may be the true one. Only the nearest neighbours are listed, so longer bonds may be left out. In such a compound of V, HSE06's gap may be too wide as well as too narrow, and the levels' depths err with it. The edges' error also passes into the formation energies of charged states, and of those with a shallow or localised carrier.", "At +2 the search also started with the cation that has lost its O bonded to another anion nearby. The sites were compared without such starts, which only the reported one had. Where that left a charge with several likely forms, r²SCAN relaxed each, and chose among them. A lower form that none of the starts leads to isn't ruled out.", "The remaining notes are on the crystal's structure and ground state.", "The crystal lies 19 meV per atom above another structure of this formula, one from the Materials Project in space group Cmce."]}, "run_times": {"this_property": ["Our DFT code, r²SCAN single point (13 atoms, 4×4×4 k-mesh): 5 s on 4 vCPUs (AMD EPYC).", "Our DFT code, HSE06 single point with band energies (13 atoms, 50 k-points, bands at 4 k-points): 32 s on 16 vCPUs (AMD EPYC).", "Our DFT code, r²SCAN single point with band energies (13 atoms, 5×5×5 k-mesh, bands at 4 k-points): 6 s on 4 vCPUs (AMD EPYC).", "Our DFT code, r²SCAN DFPT Γ-point phonons, permittivity and Born charges with their ground state (13 atoms, 4×4×4 k-mesh, further k-points of its own for the field's response): 18 s on 16 vCPUs (AMD EPYC).", "pydefect, finite-size charge corrections, 17 runs: 2 to 5 s each on 4 vCPUs (AMD EPYC), summing to 53 s.", "Our DFT code, r²SCAN relaxation of a supercell's atoms, to compare its spins, 2 runs (77 atoms, 1 k-point): 37 s (2 steps) and 3.0 min (spin-polarised, 4 steps) on 4 vCPUs (Intel Xeon).", "Its runs, timed or not, include those on the perfect crystal, and any on an element, but not those behind its hull of competing phases."]}}